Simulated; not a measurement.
{"formula": "BaAsSe3", "space_group": "Pna2_1", "property": "electric field gradients and quadrupole couplings", "method": {"name": "r²SCAN+rVV10", "program": "dft", "known_error": "In our tests on 74 crystals, 83 quadrupole couplings of various elements lay typically 10% from the measured ones, and within 25% four times in five, though small ones can be far off."}, "notes": ["The gradients are for atoms at rest. Vzz is the tensor's principal value of largest size. A coupling is the size of eQVzz/h, for the isotope's tabulated quadrupole moment Q (Stone, IAEA, INDC(NDS)-0833, 2021). A site's number counts its element's sites in the structure's order."], "caution": "Some of these results are doubtful; see the notes after them.", "values": {"sites": {"Ba": {"Vzz_1e21_V_per_m2": -4.8, "asymmetry": 0.35, "isotope": "137Ba", "quadrupole_coupling_size_MHz": 27.4, "highest_NQR_line_MHz": 14.0}, "As": {"Vzz_1e21_V_per_m2": 8.1, "asymmetry": 0.77, "Vzz_axis": "at 83° to its shortest bond (to Se)", "isotope": "75As", "quadrupole_coupling_size_MHz": 60.9, "highest_NQR_line_MHz": 33.3}, "Se1": {"Vzz_1e21_V_per_m2": 52.0, "asymmetry": 0.15}, "Se2": {"Vzz_1e21_V_per_m2": 43.2, "asymmetry": 0.07}, "Se3": {"Vzz_1e21_V_per_m2": 41.6, "asymmetry": 0.13}}}, "structure": {"cell": {"a": 8.829, "b": 6.957, "c": 9.608}, "sites": [["Ba", "4a", 0.0899, 0.0527, 0], ["As", "4a", 0.0956, 0.5443, 0.2261], ["Se", "4a", 0.0224, 0.4355, 0.4971], ["Se", "4a", 0.1982, 0.8396, 0.2887], ["Se", "4a", 0.2059, 0.8255, 0.7147]], "relaxed_in": "r²SCAN+rVV10", "starting_structure": "a calculated one from the Alexandria database"}, "ground_state": {"method": "r²SCAN+rVV10", "program": "dft", "energy_above_hull_meV_per_atom": 95, "magnetic_order": "none"}, "notes_on_the_results": {"notes": ["By Löwdin's projections, As's p orbital along the axis of Vzz holds 0.94 electrons, and the two across it 0.97 each on average. These counts move charge from anions to cations, so they compare only between sites with like neighbours, and to about 0.03 electron. In our tests an imbalance of under 0.2 electron followed the gradient poorly.", "At Ba, Se1, Se2 and Se3, a coarser mesh of k-points may change the gradient by up to a quarter, or by 0.04 × 10²¹ V/m² where it is small.", "The remaining notes are on the crystal's structure and ground state.", "Another structure of this formula, one built by analogy with a form of BaPSe₃, in space group P2_1/c, lies 85 meV per atom below the crystal."]}, "run_times": {"this_property": ["r²SCAN+rVV10 single point with electric field gradients, 2 runs (20 atoms): 56 s (160 k-points) and 91 s (336 k-points) on 16 vCPUs (Intel Xeon).", "r²SCAN+rVV10 single point (20 atoms, 160 k-points): 58 s on 16 vCPUs (Intel Xeon).", "Together these used 55 vCPU-minutes."]}}